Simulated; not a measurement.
{"formula": "Na7Y2(P3O10)(P2O7)2", "space_group": "P2/c", "property": "spin–orbit splittings at the band edges", "method": {"name": "r²SCAN with spin–orbit coupling", "program": "dft", "known_error": "In our tests on 11 semiconductors with no atom heavier than tellurium, r²SCAN's split-off energies were typically 5% under the measured ones (in Carrier and Wei, arXiv:cond-mat/0403409), while its gaps are usually too narrow, and its spin splittings have had only one test against measurement (Sakano et al., arXiv:1205.3005)."}, "notes": ["The bands, and so the gap, were made self-consistent with spin–orbit coupling, with no atom moved.", "The crystal has an inversion, which with time reversal keeps every level twofold, so no band's spins are split.", "The remaining notes are on the crystal's structure and ground state.", "The gap in r²SCAN is typically 20 to 30% too narrow, by our tests."], "values": {"r²SCAN_gap_without_the_coupling_eV": 5.66, "r²SCAN_gap_with_the_coupling_eV": 5.66, "valence_top_at": "Γ", "conduction_bottom_at": "Γ", "valence_spin_splitting_meV": 0, "valence_spin_splitting_coefficient_α_eV_Å": 0, "conduction_spin_splitting_meV": 0, "conduction_spin_splitting_coefficient_α_eV_Å": 0}, "structure": {"cell": {"a": 16.144, "b": 5.385, "c": 12.29, "beta": 97.67}, "sites": [["Na", "2e", 0, 0.2205, 0.25], ["Na", "4g", 0.094, 0.3554, 0.9642], ["Na", "4g", 0.3642, 0.3369, 0.1105], ["Na", "4g", 0.4368, 0.2023, 0.485], ["Y", "4g", 0.2255, 0.1512, 0.3144], ["P", "2f", 0.5, 0.9217, 0.25], ["P", "4g", 0.1098, 0.3436, 0.6969], ["P", "4g", 0.2226, 0.1291, 0.5561], ["P", "4g", 0.37, 0.3655, 0.8433], ["O", "4g", 0.0349, 0.443, 0.624], ["O", "4g", 0.106, 0.0761, 0.7354], ["O", "4g", 0.1367, 0.4778, 0.2923], ["O", "4g", 0.1542, 0.0479, 0.4647], ["O", "4g", 0.1865, 0.3555, 0.6224], ["O", "4g", 0.2501, 0.0777, 0.1364], ["O", "4g", 0.2921, 0.2497, 0.5022], ["O", "4g", 0.2985, 0.1868, 0.8487], ["O", "4g", 0.3401, 0.3836, 0.296], ["O", "4g", 0.4226, 0.266, 0.747], ["O", "4g", 0.428, 0.3759, 0.9493], ["O", "4g", 0.4846, 0.0595, 0.1439]], "relaxed_in": "r²SCAN", "starting_structure": "a calculated one from the Materials Project"}, "ground_state": {"method": "r²SCAN", "program": "dft", "energy_above_hull_meV_per_atom": 9, "magnetic_order": "none"}, "notes_on_the_results": {"notes": ["Without the coupling, neither edge is a threefold level that lies clear of the other bands, so no split-off energy is given."]}, "run_times": {"this_property": ["r²SCAN+SOC single point with band energies (80 atoms, 12 k-points, with a search for the band edges over many further k-points): 2.5 min on 16 vCPUs (Intel Xeon)."]}}